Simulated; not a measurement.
{"formula": "SrMgPd", "space_group": "P-62m", "property": "electric field gradients and quadrupole couplings", "method": {"name": "r²SCAN", "program": "our DFT code", "known_error": "In our tests on 74 crystals, 83 quadrupole couplings of various elements lay typically 10% from the measured ones, and within 25% four times in five, though small ones can be far off."}, "notes": ["The gradients are for atoms at rest. Vzz is the tensor's principal value of largest size. A coupling is the size of eQVzz/h, for the isotope's tabulated quadrupole moment Q (Stone, IAEA, INDC(NDS)-0833, 2021). A site's number counts its element's sites in the structure's order."], "caution": "Some of these results are doubtful; see the notes after them.", "structure": {"cell": {"a": 7.702, "c": 4.369}, "sites": [["Sr", "3f", 0.4166, 0, 0], ["Mg", "3g", 0.7644, 0, 0.5], ["Pd", "1a", 0, 0, 0], ["Pd", "2d", "1/3", "2/3", 0.5]], "relaxed_in": "r²SCAN", "starting_structure": "a calculated one from the Open Quantum Materials Database"}, "values": {"sites": {"Sr": {"Vzz_1e21_V_per_m2": -2.24, "asymmetry": 0.51, "isotope": "87Sr", "quadrupole_coupling_size_MHz": 16.5, "highest_NQR_line_MHz": 2.69}, "Mg": {"Vzz_1e21_V_per_m2": 0.66, "asymmetry": 0.66, "Vzz_axis": "at right angles to c", "isotope": "25Mg", "quadrupole_coupling_size_MHz": 3.19, "highest_NQR_line_MHz": 0.895}, "Pd1": {"Vzz_1e21_V_per_m2": null}, "Pd2": {"Vzz_1e21_V_per_m2": 6.44, "asymmetry": 0.0, "isotope": "105Pd", "quadrupole_coupling_size_MHz": 103, "highest_NQR_line_MHz": 30.8}}}, "ground_state": {"method": "r²SCAN", "program": "our DFT code", "energy_above_hull_meV_per_atom": 19, "magnetic_order": "none"}, "notes_on_the_results": {"notes": ["In 10²¹ V/m², Vzz comes out as −0.25 (asymmetry 0.00) at Pd1. That isn't given as a value, since it changes much with the k-points.", "At Mg, a coarser mesh of k-points changes the gradient by 5%.", "The gradient at Pd2 is what is left of large parts that cancel. In our repeats of gradients over 0.3 × 10²¹ V/m² that passed our other checks, our DFT code's and VASP's sizes differed by over a quarter at 3 of 36 sites of Pd and 12 of 55 of Pt.", "At Sr and Pd2, a coarser mesh of k-points may change the gradient by up to a quarter, or by 0.04 × 10²¹ V/m² where it is small.", "The remaining notes are on the crystal's structure and ground state.", "The crystal lies 19 meV per atom above another structure of this formula, one built by analogy with a form of SrMgPt, in space group Pnma."]}, "run_times": {"this_property": ["Our DFT code, r²SCAN single point with electric field gradients (9 atoms, 2,299 k-points): 22 s on 16 vCPUs (Intel Xeon).", "Our DFT code, r²SCAN single point with electric field gradients (9 atoms, 1,215 k-points): 58 s on 4 vCPUs (Intel Xeon).", "Together these used 9.7 vCPU-minutes."]}}